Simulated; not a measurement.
{"formula": "AsTeSe", "space_group": "C2/m", "property": "Raman spectrum", "method": {"name": "harmonic modes at Γ, from force constants by displacements in r²SCAN+rVV10, and Born charges and Raman tensors by perturbation theory in r²SCAN, with Placzek's formula for a powder's areas at 532 nm and 300 K, off resonance", "program": "The DFT code, with our own scripts for the modes, their symmetries and their areas", "known_error": "In our tests on 40 insulators, half of 110 measured Raman lines were met within 1.4%, and nine in ten within 7%; none of those crystals had an imaginary mode at Γ."}, "notes": ["Strongest means of largest area. Widths aren't calculated, and a narrow line may stand taller.", "Only a few kinds of bond are examined in naming a mode's motion, so it may also stretch others.", "Wavevectors q are in the reciprocal axes of the conventional cell.", "The values leave out spin–orbit coupling.", "The remaining notes are on the crystal's structure and ground state.", "The ground state's two gaps alone don't show whether spin–orbit coupling has inverted the bands.", "With spin–orbit coupling a gap in r²SCAN+rVV10 is usually too narrow, unless the bands are inverted, so it needn't be nearer the real one than the gap without."], "caution": "Some of these results are doubtful; see the notes after them.", "structure": {"cell": {"a": 11.079, "b": 3.993, "c": 7.98, "beta": 106.28}, "sites": [["As", "4i", 0.1272, 0, 0.3415], ["Te", "4i", 0.373, 0, 0.9167], ["Se", "4i", 0.3496, 0, 0.4028]], "relaxed_in": "r²SCAN+rVV10", "starting_structure": "a calculated one from the Alexandria database"}, "values": {"lines_allowed_by_symmetry": 9, "strongest_line_cm-1": null, "strongest_line_percent_of_area": null, "strongest_line_efficiency_1e-9_per_cm_per_sr": null, "total_efficiency_1e-9_per_cm_per_sr": null, "lines": [{"frequency_cm-1": 51, "symmetry": "Bg", "area_percent_of_strongest": null, "kinetic_energy_and_motion": "As 87%; stretches As–Se"}, {"frequency_cm-1": 58, "symmetry": "Ag", "area_percent_of_strongest": null, "kinetic_energy_and_motion": "Te 57%, As 24%, Se 19%"}, {"frequency_cm-1": 59, "symmetry": "Bg", "area_percent_of_strongest": null, "kinetic_energy_and_motion": "Te 72%, Se 28%"}, {"frequency_cm-1": 114, "symmetry": "Ag", "area_percent_of_strongest": null, "kinetic_energy_and_motion": "Se 55%, As 40%"}, {"frequency_cm-1": 131, "symmetry": "Bg", "area_percent_of_strongest": null, "kinetic_energy_and_motion": "Se 62%, Te 26%"}, {"frequency_cm-1": 139, "symmetry": "Ag", "area_percent_of_strongest": null, "kinetic_energy_and_motion": "Se 67%, Te 30%"}, {"frequency_cm-1": 169, "symmetry": "Ag", "area_percent_of_strongest": null, "kinetic_energy_and_motion": "As 58%, Te 35%"}, {"frequency_cm-1": 188, "symmetry": "Ag", "area_percent_of_strongest": null, "kinetic_energy_and_motion": "Te 72%, As 28%"}, {"frequency_cm-1": 261, "symmetry": "Ag", "area_percent_of_strongest": null, "kinetic_energy_and_motion": "Se 52%, As 48%; stretches As–Se"}], "optical_modes_by_where_symmetry_allows_them": {"Raman": "6Ag + 3Bg", "infrared": "2Au + 4Bu"}, "mean_electronic_permittivity": 20.79}, "ground_state": {"method": "r²SCAN+rVV10", "program": "dft", "energy_above_hull_meV_per_atom": 38, "magnetic_order": "none"}, "notes_on_the_results": {"notes": ["In r²SCAN+rVV10 the least direct gap is only 0.33 eV, under our limit of 0.7 eV, below which a response of third order depends strongly on the gap, and may not be converged. So the lines' areas are unsettled, and nothing that rests on them counts as a value.", "By the unsettled areas, the line of largest area, at 51 cm⁻¹ and of symmetry Bg, has an efficiency of 660909 × 10⁻⁹ per cm and steradian, and 64% of the area of all the lines. Together, they have 1031616 × 10⁻⁹ per cm and steradian.", "In the vibration at 51 cm⁻¹, with the largest move of an atom taken as 0.1 Å, the first-order changes of length include −0.09 to +0.09 Å for As–Se (2.37 to 2.81 Å long, and changing most at 2.81) and −0.06 to +0.06 Å for As–Te (2.87 Å long).", "With a least direct gap of only 0.33 eV in r²SCAN+rVV10, the Raman strengths are rough, and in our test a gap of 1.2 eV gave ZnO the wrong strongest line. They grow fast as a gap narrows, so any error in the gap shows in them, and a laser of 2.33 eV that is near the real gap, or above it, gives other strengths, by resonance.", "An imaginary frequency means that in r²SCAN+rVV10 the crystal would distort along that vibration. Moving the atoms along the vibration at 43i cm⁻¹ would lower the space group to C2.", "An imaginary mode, Au at 43i cm⁻¹, isn't Raman-active, and so isn't among the lines.", "Its harmonic spectrum, by frozen waves, has a mode of 53i cm⁻¹ at q = (1, 0, 1/2), so the crystal may distort at 0 K, and all of this is for the undistorted structure.", "The remaining notes are on the crystal's structure and ground state.", "In r²SCAN+rVV10, a gap as narrow as this crystal's is often half the real one, or less."]}, "run_times": {"this_property": ["r²SCAN+rVV10 finite-difference Γ-point phonons with their ground state (6 atoms, 240 k-points): 64 s on 16 vCPUs (AMD EPYC).", "r²SCAN DFPT permittivity and Born charges with their ground state (6 atoms, 240 k-points, 1,050-point k-mesh for the density and further k-points of its own for the field's response): 88 s on 16 vCPUs (AMD EPYC).", "r²SCAN DFPT Raman tensors and χ⁽²⁾ with their ground state (6 atoms, 108 k-points, 726-point k-mesh for the density and further k-points of its own for the field's response): 32 min on 16 vCPUs (AMD EPYC).", "Together these used 9.3 vCPU-hours."]}}